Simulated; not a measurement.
{"material": "amorphous Al₀.₉Hf₀.₁O₁.₁₃N₀.₂₈ on GaN", "family": "amorphous insulators on GaN and silicon carbide", "design": {"channel": "GaN", "host": "Al", "guest": "Hf", "share": 0.1, "nitrogen": 0.2}, "what": "one cell of amorphous Al₀.₉Hf₀.₁O₁.₁₃N₀.₂₈", "formula": "Al46Hf5N14O58", "method": "Quenched from the melt with the learned potential PET-MAD, which also gave the vibrations, and relaxed with its cell in r²SCAN (our DFT code). The gap with vibrations is from one snapshot, so its difference from the gap at rest is noisy. A gap is at Γ. It passes over one filled level for every 20 anions, and up to as many empty ones that are spread over fewer than ten atoms. Our DFT code is version 0.2.0, and VASP is version 6.6.1, in our patched build r10. PET-MAD gives forces in two ways, as the gradient of its energy and by a quicker direct prediction, which needn't agree with it. This cell was quenched with the gradient, and the glasses in the method's own check against measurements with the direct forces. The optical permittivity is from r²SCAN in VASP.", "check_against_measurements": {"summary": "Barriers for holes were compared with 18 photoemission values from three groups, mostly of simple oxides on GaN. A change of insulator within one group's values was 0.63 eV off, against 1.03 eV for predicting no change, but among the metal oxides alone it was hardly better than predicting no change. Barriers for electrons failed the same check (1.6 eV off, no better than no change), and oxynitrides, the interface's own dipole and the other properties are unchecked.", "properties": {"barrier for holes": {"bar": "missed, with an error in a change of 0.63 eV, where 0.5 was allowed and predicting no change gives 1.03", "least_change_taken_as_resolved": "0.65 eV"}}, "failed": {"barrier for electrons": "an error in a change of 1.63 eV, against a bar of 0.50 and 1.60 for predicting no change"}}, "known_limit": "Against 12 measured cases on GaN and SiC, ten of this method's conduction edges were within about 0.8 eV, as often high as low. MgO's was about 3 eV too low, and that of an oxide of Al and Ti 1.5 eV too high. So a change in the barrier for electrons between insulators was no better than predicting none.", "caveats": ["By our own rule, a cell is partly crystallised if its cations' strongest Bragg peak is over half a perfect crystal's. Glassy ones have 0.15 to 0.4 of it, and some lie between.", "The hybrid's gaps of these glasses can miss those of real films by about 2 eV either way. Silica's is 9.9 eV against a measured 8.9 (Afanas'ev and Stesmans, 2000), and MgO's barriers on GaN are 2.3 eV for holes and 0.1 for electrons, against a measured 1.2 and 2.8 (Supardan and colleagues, 2019)."], "quench_ps": 13.8, "partly_crystallised": false, "density_g_cm3": 3.847, "optical_permittivity_zz": 3.246, "gap_ev": {"r2scan": 3.644, "hse06": 4.535, "dielectric_dependent_pbe0": 5.78, "dielectric_dependent_pbe0_with_vibrations": 5.378}, "cations": {"Al": {"anions_around": 4.391, "median_bond_angstrom": 1.826}, "Hf": {"anions_around": 6.6, "median_bond_angstrom": 2.153}}, "largest_force_left_ev_angstrom": 0.017, "structure_from_learned_potential": {"lattice_angstrom": [[11.227, 0.0, 0.0], [0.0, 11.227, 0.0], [0.0, 0.0, 11.227]], "sites_fractional": [["O", 0.0036, 0.6415, 0.3219], ["O", 0.712, 0.022, 0.4892], ["N", 0.9075, 0.3645, 0.3564], ["O", 0.7235, 0.2064, 0.9605], ["Al", 0.7857, 0.4184, 0.4529], ["O", 0.2116, 0.1454, 0.6158], ["Al", 0.1749, 0.8443, 0.4199], ["O", 0.043, 0.9943, 0.6782], ["Al", 0.5259, 0.3856, 0.8156], ["O", 0.3066, 0.3634, 0.6624], ["O", 0.3942, 0.4809, 0.8242], ["O", 0.8493, 0.0186, 0.97], ["Al", 0.3079, 0.8464, 0.8254], ["N", 0.6202, 0.978, 0.8369], ["Al", 0.5574, 0.5403, 0.3288], ["N", 0.463, 0.8021, 0.8074], ["Al", 0.6159, 0.6289, 0.59], ["Al", 0.9808, 0.9547, 0.0355], ["Al", 0.2384, 0.2821, 0.5523], ["Al", 0.3728, 0.9308, 0.3523], ["Al", 0.7055, 0.5428, 0.8504], ["Hf", 0.4565, 0.0706, 0.8374], ["Al", 0.4437, 0.6228, 0.1211], ["Al", 0.2944, 0.4438, 0.3517], ["O", 0.777, 0.3329, 0.1557], ["Al", 0.1168, 0.2348, 0.0267], ["Al", 0.0917, 0.0261, 0.2569], ["O", 0.0638, 0.9461, 0.9049], ["Al", 0.0311, 0.4207, 0.6552], ["O", 0.1347, 0.3973, 0.9852], ["N", 0.4821, 0.0021, 0.2625], ["Al", 0.5908, 0.7881, 0.9332], ["O", 0.2505, 0.8035, 0.9694], ["N", 0.1778, 0.1234, 0.1328], ["Hf", 0.2663, 0.355, 0.8497], ["O", 0.3395, 0.5023, 0.0588], ["Al", 0.5613, 0.8887, 0.7086], ["Al", 0.4514, 0.6339, 0.813], ["O", 0.1978, 0.942, 0.5385], ["O", 0.4494, 0.2467, 0.8168], ["O", 0.3873, 0.7796, 0.1573], ["O", 0.4754, 0.0099, 0.6528], ["Al", 0.8672, 0.7136, 0.8367], ["Al", 0.7964, 0.1332, 0.5633], ["N", 0.1167, 0.1467, 0.3727], ["O", 0.9561, 0.0337, 0.1677], ["O", 0.9786, 0.5331, 0.5551], ["N", 0.2908, 0.0034, 0.7835], ["O", 0.1704, 0.646, 0.1478], ["O", 0.835, 0.7647, 0.4854], ["O", 0.3289, 0.2982, 0.4262], ["Al", 0.1335, 0.0503, 0.8013], ["Al", 0.8748, 0.6433, 0.6072], ["O", 0.9746, 0.2613, 0.0923], ["O", 0.1402, 0.1945, 0.8732], ["O", 0.5149, 0.6097, 0.4697], ["O", 0.61, 0.8551, 0.0812], ["O", 0.3328, 0.2757, 0.015], ["N", 0.4222, 0.4905, 0.2612], ["Al", 0.6303, 0.0401, 0.3326], ["O", 0.8099, 0.4481, 0.9454], ["Al", 0.2605, 0.517, 0.6558], ["Al", 0.958, 0.7773, 0.3933], ["Al", 0.7155, 0.8629, 0.479], ["O", 0.7481, 0.5572, 0.5391], ["Al", 0.001, 0.2556, 0.4267], ["Hf", 0.9804, 0.4848, 0.9027], ["Al", 0.6895, 0.3581, 0.0205], ["O", 0.9329, 0.3541, 0.7566], ["O", 0.0889, 0.3303, 0.54], ["N", 0.1775, 0.3928, 0.2444], ["O", 0.6731, 0.8746, 0.3289], ["N", 0.0799, 0.7463, 0.5088], ["O", 0.4913, 0.6619, 0.974], ["O", 0.661, 0.4233, 0.3532], ["Hf", 0.8317, 0.15, 0.1022], ["O", 0.6276, 0.7952, 0.5938], ["Al", 0.364, 0.6575, 0.5016], ["Al", 0.4741, 0.9164, 0.1273], ["Al", 0.1057, 0.7875, 0.9082], ["Al", 0.7442, 0.0762, 0.8627], ["O", 0.9281, 0.7713, 0.7014], ["N", 0.2439, 0.5416, 0.4784], ["O", 0.5927, 0.6484, 0.2169], ["Al", 0.2027, 0.2345, 0.2639], ["Al", 0.0876, 0.5929, 0.4533], ["O", 0.6653, 0.379, 0.7497], ["Al", 0.4123, 0.373, 0.1332], ["O", 0.0288, 0.9121, 0.3588], ["N", 0.9927, 0.6729, 0.9384], ["Al", 0.6839, 0.7774, 0.2011], ["O", 0.5634, 0.3192, 0.1306], ["O", 0.2278, 0.9079, 0.2711], ["O", 0.7781, 0.2943, 0.5555], ["Al", 0.0692, 0.8342, 0.6503], ["Al", 0.791, 0.3046, 0.7156], ["O", 0.7871, 0.1431, 0.724], ["Al", 0.3208, 0.0244, 0.6095], ["O", 0.3683, 0.055, 0.4539], ["N", 0.7227, 0.707, 0.8969], ["Al", 0.9285, 0.3797, 0.1974], ["O", 0.3382, 0.795, 0.4309], ["O", 0.1707, 0.7849, 0.7621], ["Hf", 0.9814, 0.6749, 0.1366], ["O", 0.3604, 0.6391, 0.6604], ["Al", 0.6525, 0.2862, 0.261], ["O", 0.5767, 0.1974, 0.3755], ["O", 0.9777, 0.499, 0.1069], ["O", 0.067, 0.8384, 0.1036], ["Al", 0.0895, 0.0668, 0.5363], ["N", 0.137, 0.4807, 0.7635], ["O", 0.5917, 0.4512, 0.9422], ["Al", 0.4246, 0.1757, 0.3688], ["Al", 0.19, 0.4906, 0.1156], ["O", 0.7217, 0.1271, 0.2359], ["O", 0.5841, 0.5854, 0.7354], ["O", 0.8507, 0.5716, 0.7568], ["Al", 0.3357, 0.1373, 0.0938], ["O", 0.3679, 0.2227, 0.2265], ["O", 0.9432, 0.1328, 0.515], ["O", 0.4189, 0.0256, 0.0198], ["O", 0.8374, 0.7573, 0.1928], ["Al", 0.2295, 0.7939, 0.129]]}, "structure_after_r2scan": {"lattice_angstrom": [[11.422, -0.103, -0.142], [-0.103, 11.053, 0.036], [-0.142, 0.036, 11.142]], "sites_fractional": [["O", 0.0064, 0.6335, 0.3174], ["O", 0.7124, 0.024, 0.4942], ["N", 0.9101, 0.364, 0.3509], ["O", 0.7172, 0.2001, 0.9605], ["Al", 0.7943, 0.4217, 0.4501], ["O", 0.2113, 0.1445, 0.6156], ["Al", 0.1706, 0.8376, 0.4193], ["O", 0.0458, 0.9939, 0.6737], ["Al", 0.5221, 0.3833, 0.8094], ["O", 0.3028, 0.3658, 0.6655], ["O", 0.3962, 0.4816, 0.8291], ["O", 0.8531, 0.0204, 0.9661], ["Al", 0.3073, 0.8428, 0.825], ["N", 0.6211, 0.9709, 0.8413], ["Al", 0.5614, 0.5393, 0.333], ["N", 0.4602, 0.8038, 0.8075], ["Al", 0.6192, 0.6255, 0.593], ["Al", 0.986, 0.9635, 0.0306], ["Al", 0.2371, 0.2837, 0.5516], ["Al", 0.371, 0.9283, 0.3557], ["Al", 0.7051, 0.5544, 0.8608], ["Hf", 0.4571, 0.0668, 0.8406], ["Al", 0.4509, 0.6269, 0.122], ["Al", 0.2974, 0.444, 0.3524], ["O", 0.7745, 0.3305, 0.1519], ["Al", 0.1108, 0.2386, 0.0251], ["Al", 0.0899, 0.0228, 0.2538], ["O", 0.0664, 0.9514, 0.9012], ["Al", 0.0276, 0.4149, 0.6555], ["O", 0.1332, 0.403, 0.9869], ["N", 0.483, 0.9994, 0.2717], ["Al", 0.5999, 0.8013, 0.9342], ["O", 0.2503, 0.805, 0.9707], ["N", 0.1728, 0.1219, 0.129], ["Hf", 0.2647, 0.3581, 0.8517], ["O", 0.3429, 0.5091, 0.0602], ["Al", 0.558, 0.8885, 0.7068], ["Al", 0.4564, 0.6343, 0.8171], ["O", 0.1965, 0.9385, 0.5374], ["O", 0.4414, 0.2433, 0.8225], ["O", 0.3895, 0.7786, 0.1582], ["O", 0.4724, 0.0111, 0.6551], ["Al", 0.8677, 0.7209, 0.8358], ["Al", 0.804, 0.1344, 0.5643], ["N", 0.116, 0.1457, 0.3707], ["O", 0.9531, 0.0329, 0.1672], ["O", 0.9706, 0.5267, 0.5535], ["N", 0.2914, 0.0035, 0.7844], ["O", 0.1672, 0.6476, 0.1471], ["O", 0.8362, 0.7652, 0.4835], ["O", 0.3299, 0.2973, 0.4285], ["Al", 0.1373, 0.0542, 0.7955], ["Al", 0.8753, 0.6446, 0.6054], ["O", 0.9698, 0.262, 0.0864], ["O", 0.1403, 0.1993, 0.8708], ["O", 0.5148, 0.6064, 0.4737], ["O", 0.6148, 0.8621, 0.0886], ["O", 0.3298, 0.2796, 0.0177], ["N", 0.4258, 0.4892, 0.2647], ["Al", 0.6296, 0.0411, 0.3386], ["O", 0.8056, 0.445, 0.9394], ["Al", 0.2552, 0.5197, 0.6554], ["Al", 0.9475, 0.7724, 0.3778], ["Al", 0.7191, 0.8631, 0.4832], ["O", 0.7469, 0.5578, 0.5379], ["Al", 0.0016, 0.2536, 0.4219], ["Hf", 0.976, 0.4863, 0.9021], ["Al", 0.6866, 0.3535, 0.0161], ["O", 0.9271, 0.3564, 0.7581], ["O", 0.0881, 0.328, 0.5402], ["N", 0.1838, 0.3923, 0.2415], ["O", 0.6752, 0.8762, 0.3325], ["N", 0.073, 0.7408, 0.5078], ["O", 0.504, 0.6655, 0.9772], ["O", 0.6684, 0.4253, 0.3497], ["Hf", 0.828, 0.1464, 0.1043], ["O", 0.6306, 0.7952, 0.5972], ["Al", 0.3664, 0.6533, 0.5026], ["Al", 0.4787, 0.9166, 0.1336], ["Al", 0.1062, 0.792, 0.908], ["Al", 0.7444, 0.0737, 0.8606], ["O", 0.9288, 0.7747, 0.6996], ["N", 0.241, 0.5398, 0.4776], ["O", 0.598, 0.6497, 0.2208], ["Al", 0.2044, 0.2325, 0.2639], ["Al", 0.0833, 0.5872, 0.4532], ["O", 0.6462, 0.3554, 0.7321], ["Al", 0.4133, 0.3735, 0.1348], ["O", 0.032, 0.9058, 0.353], ["N", 0.9934, 0.6755, 0.9361], ["Al", 0.6919, 0.7797, 0.2068], ["O", 0.5618, 0.3208, 0.1289], ["O", 0.229, 0.9049, 0.2694], ["O", 0.7893, 0.2968, 0.554], ["Al", 0.0691, 0.8325, 0.6469], ["Al", 0.7835, 0.3076, 0.7152], ["O", 0.7903, 0.1421, 0.7241], ["Al", 0.3189, 0.0245, 0.6103], ["O", 0.3648, 0.055, 0.4555], ["N", 0.7309, 0.7172, 0.9077], ["Al", 0.923, 0.3805, 0.1916], ["O", 0.3344, 0.7914, 0.4336], ["O", 0.1693, 0.7834, 0.7619], ["Hf", 0.9829, 0.6773, 0.1353], ["O", 0.3623, 0.6368, 0.6614], ["Al", 0.6532, 0.2862, 0.2595], ["O", 0.5763, 0.2002, 0.3759], ["O", 0.9672, 0.5017, 0.1005], ["O", 0.0682, 0.8435, 0.1002], ["Al", 0.0905, 0.0644, 0.5311], ["N", 0.1346, 0.4814, 0.7619], ["O", 0.595, 0.45, 0.9348], ["Al", 0.4262, 0.1743, 0.3708], ["Al", 0.1975, 0.4938, 0.1144], ["O", 0.7196, 0.126, 0.2385], ["O", 0.5875, 0.5854, 0.7406], ["O", 0.8422, 0.5775, 0.7573], ["Al", 0.3292, 0.1361, 0.0913], ["O", 0.3652, 0.2176, 0.2277], ["O", 0.9443, 0.1275, 0.5089], ["O", 0.4183, 0.026, 0.0247], ["O", 0.8469, 0.76, 0.2179], ["Al", 0.2328, 0.7959, 0.1307]]}, "run_times": ["r²SCAN and HSE06 on the channel's crystal in our DFT code (4 atoms): 11 s on 16 vCPUs (Intel Xeon).", "melt and quench of the insulator on the channel with PET-MAD, 10 runs (306 atoms): 625 to 2,075 s each on 16 vCPUs (AMD EPYC, Intel Xeon).", "r²SCAN relaxation of the stack in our DFT code, 10 runs (396 atoms): 451 to 1,004 s each on 16 vCPUs (Intel Xeon).", "melt, quench and vibrations of the glass with PET-MAD, on its energy's gradient, 6 runs (123 atoms): 5,003 to 5,101 s each on 4 vCPUs (AMD EPYC).", "r²SCAN relaxation of the glass in our DFT code, 6 runs (123 atoms): 143 to 293 s each on 16 vCPUs (AMD EPYC).", "levels of the glass in our DFT code, once with HSE06 and twice with dielectric-dependent PBE0, 6 runs (123 atoms): 198 to 424 s each on 16 vCPUs (AMD EPYC, Intel Xeon)."]}